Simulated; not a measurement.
{"formula": "Y3Ir2Sn4", "space_group": "C2/m", "property": "electric field gradients and quadrupole couplings", "method": {"name": "r²SCAN", "program": "dft", "known_error": "These runs use's own PAW data, which differ from the ground state's."}, "notes": ["The gradients are for atoms at rest. Vzz is the tensor's principal value of largest size. A coupling is the size of eQVzz/h, for the isotope's tabulated quadrupole moment Q (Stone, IAEA, INDC(NDS)-0833, 2021). A site's number counts its element's sites in the structure's order.", "Spin–orbit coupling is left out, which can move the gradients at and beside Ir and Sn. In our tests it moved some heavy elements' by next to nothing, and Bi's in Bi₂Se₃ by over half."], "caution": "Some of these results are doubtful; see the notes after them.", "values": {"sites": {"Y1": {"Vzz_1e21_V_per_m2": 3.11, "asymmetry": 0.15}, "Y2": {"Vzz_1e21_V_per_m2": -4.05, "asymmetry": 0.78}, "Ir": {"Vzz_1e21_V_per_m2": 12.5, "asymmetry": 0.65, "Vzz_axis": "towards a neighbouring Sn", "isotope": "191Ir", "quadrupole_coupling_size_MHz": 247, "highest_NQR_line_MHz": 132}, "Sn1": {"Vzz_1e21_V_per_m2": 14.8, "asymmetry": 0.66}, "Sn2": {"Vzz_1e21_V_per_m2": -19.7, "asymmetry": 0.08}}}, "structure": {"cell": {"a": 11.425, "b": 4.503, "c": 8.657, "beta": 107.72}, "sites": [["Y", "2a", 0, 0, 0], ["Y", "4i", 0.3639, 0, 0.3136], ["Ir", "4i", 0.3006, 0, 0.6205], ["Sn", "4i", 0.0812, 0, 0.3878], ["Sn", "4i", 0.3017, 0, 0.9268]], "relaxed_in": "r²SCAN", "starting_structure": "a guess, made by putting other elements into a known structure and scaling its cell"}, "ground_state": {"method": "r²SCAN", "program": "dft", "energy_above_hull_meV_per_atom": 88, "magnetic_order": "none"}, "notes_on_the_results": {"notes": ["By Löwdin's projections in the DFT code, Ir's d orbitals hold 8.17 electrons, and dxy + dx²−y² − (dxz + dyz)/2 − dz² is +0.05, with z along the axis of Vzz. These counts move charge from anions to cations, so they compare only between sites with like neighbours, and to about 0.03 electron. A positive imbalance makes Vzz more positive, but uneven p orbitals, which aren't counted, often outweigh it.", "The gradient at Ir is less sure than the known error says.", "At Y1, Y2, Sn1 and Sn2, a coarser mesh of k-points may change the gradient by up to a quarter, or by 0.04 × 10²¹ V/m² where it is small."]}, "run_times": {"this_property": ["r²SCAN single point with electric field gradients (9 atoms, 1,920 k-points): 42 s on 16 vCPUs (Intel Xeon).", "r²SCAN single point with electric field gradients on a coarser k-mesh as a check (9 atoms, 972 k-points): 2.4 min on 4 vCPUs (Intel Xeon).", "r²SCAN single point (9 atoms, 480 k-points): 23 s on 16 vCPUs (Intel Xeon).", "Together these used 27 vCPU-minutes."]}}